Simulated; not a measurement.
{"formula": "Eu4AsSe3", "space_group": "I4/mmm", "property": "optical response and colour of a metal", "method": {"name": "r²SCAN+rVV10", "program": "dft", "known_error": "In our tests on 21 metals, its reflectance near 633 nm missed the measured one by 4 percentage points in the median, but by 19 to 28 in copper, TiN and AuAl₂, and in an earlier test by 38 in VN."}, "notes": ["The spectrum is that of independent particles, without local fields or spin–orbit coupling. The free electrons' damping isn't calculated, but taken as 0.1 eV. The transitions between bands are smeared by 0.1 eV, and their lifetimes, which would smooth peaks and dips, are left out.", "A reflectance is a flat surface's at normal incidence, and the colour is that of its mirror reflection in daylight. They and ε are means over polarisations. The film is free-standing and has that mean ε, and the sunlight is AM1.5G. The sphere is far smaller than the wavelength, and a value for a range is a mean over photon energy. The dip is the lowest clear local minimum from 390 to 750 nm, and its place is only rough.", "These are the figures of the magnetic order that is given, and can change much with that order. The plasma energy and colour can be far off if the moments are false. r²SCAN+rVV10 misplaces the f levels of Eu, so the transitions from or to them are unreliable.", "The lowest plasmon is taken as the first energy at which ε₁ rises through zero with an ε₂ under 2, or under 5 if that zero is sharp. The strongest peak of energy loss can lie far higher. Over 8 eV ε₁ often grazes zero, so the plasmon can be many eV wide, and another zero could have counted. Its energy hasn't been tested against measurement.", "The remaining notes are on the crystal's structure and ground state.", "r²SCAN can make the volume of a compound of divalent Eu 5% too small."], "caution": "The crystal's structure or ground state is in some doubt; see the notes after the results.", "values": {"unscreened_plasma_energy_of_free_electrons_eV": 1.42, "least_unscreened_plasma_energy_over_polarisations_eV": 1.23, "polarisation_of_plasmon_and_onset": "across c", "lowest_plasmon_eV": 11.86, "interband_onset_eV": null, "reflectance_percent": {"450 nm": 24, "550 nm": 22, "633 nm": 20, "650 nm": 20}, "permittivity_at_633_nm": {"ε1": 6.0, "ε2": 2.8}, "dip_in_reflectance": {"wavelength_nm": 690, "reflectance_percent": 20}, "interband_ε2": {"0.5 eV": 4.9, "0.75 eV": 2.5, "1 eV": 2.4, "1.25 eV": 3.1, "1.5 eV": 4.1, "2 eV": 2.8, "3 eV": 4.0, "5 eV": 6.0}, "colour_CIELAB": {"L*": 54, "a*": 0, "b*": -3, "C*": 3}, "sunlight_absorbed_by_an_opaque_piece_percent": 77, "daylight_through_a_10_nm_film_percent": 69, "width_of_hyperbolic_range_eV": 0.0, "absorption_of_a_small_sphere_in_water_um2_per_um3": {"400 to 700 nm": 7.5, "700 to 1350 nm": 5.0}, "mean_interband_ε2_from_800_to_2500_nm": 3.1}, "structure": {"cell": {"a": 6.061, "c": 12.13}, "sites": [["Eu", "4c", 0, 0.5, 0], ["Eu", "4e", 0, 0, 0.2464], ["As", "2a", 0, 0, 0], ["Se", "2b", 0, 0, 0.5], ["Se", "4d", 0, 0.5, 0.25]], "relaxed_in": "r²SCAN+rVV10", "starting_structure": "a calculated one from the Alexandria database"}, "ground_state": {"method": "r²SCAN+rVV10", "program": "dft", "energy_above_hull_meV_per_atom": 0, "magnetic_order": "ferromagnetic"}, "notes_on_the_results": {"notes": ["The free electrons' plasma energy is 1.42 eV (1.5 across c and 1.2 along c). The plasmon is given for light polarised across c, where the crystal conducts best. That polarisation's ε₁ first rises through zero at 0.67 eV, but with an ε₂ of 3.3 that is too damped to count as a plasmon. With such a loss a zero counts only if its width is under a fifth of its energy, and this one's width is 0.23 eV, which depends on the assumed damping. The lowest zero that is sharp, or has little loss, is the plasmon at 11.86 eV.", "Up to 8 eV, the mean ε₂ of the transitions between bands has local peaks of 4.1 at 1.5 eV and 7.8 at 6.5 eV. For light polarised across c, the ε₂ of the transitions between bands is already over 1 at 0.3 eV, the lowest energy that is looked at, so no onset is given. A clear window, in which it stays under 1 just above the plasmon, is looked for only where the plasmon lies under 5 eV.", "Between 0.5 and 5 eV, a small sphere of it in water absorbs with its most prominent peak at 0.59 eV, where its cross-section for each volume is 15 μm² per μm³ and ε is −3.0 + 4.1i for the polarisation that absorbs most. By 5 eV that cross-section has risen further, to 30. The sphere's plasmon needs ε₁ near −3.5 and a small ε₂.", "From 7.40 eV to 7.59 eV, ε₁ is negative for one polarisation and positive for another. But to count as hyperbolic it has to be larger in size than ε₂ in both, and no such range is 0.05 eV wide. Within that stretch it comes nearest at 7.50 eV, where ε is 0.40 + 7.0i across c and −0.40 + 6.8i along c.", "The remaining notes are on the crystal's structure and ground state.", "r²SCAN puts europium's filled 4f states too high, which often closes a gap, and then makes its magnetic order unreliable. In that functional the crystal's electrons nearly fill whole bands, so the real one may well be a semiconductor.", "r²SCAN+rVV10 can choose the wrong magnetic order in a metal."]}, "run_times": {"this_property": ["r²SCAN+rVV10 single point with independent-particle optics (8 atoms, 432 k-points, 189 bands, k·p interpolation between the k-points, spin-polarised): 40 s on 16 vCPUs (AMD EPYC)."]}}